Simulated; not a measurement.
{"formula": "K2Sc2USe6", "space_group": "C2/m", "property": "magnetic ground state among collinear orders", "method": {"name": "r²SCAN+rVV10", "program": "dft", "known_error": "On compounds of Ce, Yb and the actinides in our tests, it told rightly whether a magnet has a net moment or is an antiferromagnet in 29 of 41, and gave moments to 30 of 43 that have no magnetic order. Its competing phases and elements may have used any of our builds. Put on one zero, their energies agreed within 0.13 meV per atom in nine of ten, but about one magnetic run in fifty ended in another state."}, "notes": ["The moments are spins alone, and a site's is that within a sphere whose radius is about 0.4 of its atom's shortest bond.", "The values with spin–orbit coupling rest on a further run, with no atom moved and the spins started along c. All the others leave it out. A small change in an actinide's spin doesn't show that the coupling matters little.", "A partly filled 5f shell has several states in r²SCAN, and a calculation can end in one that is up to 0.1 eV per atom above the lowest, with another gap and another ranking of the magnetic orders.", "The moments on uranium are the spins alone, without the orbital moment, which opposes the spin and is usually as large or larger. The real moments on uranium, and their order, may be quite different, or they may vanish.", "r²SCAN puts the filled 5f levels of uranium too high and the empty ones too low, so the real gap may be much wider than r²SCAN's.", "With spin–orbit coupling a gap in r²SCAN+rVV10 is usually too narrow, so it needn't be nearer the real one than the gap without."], "caution": "Some of these results are doubtful; see the notes after them.", "structure": {"cell": {"a": 6.931, "b": 11.984, "c": 7.996, "beta": 106.4}, "sites": [["K", "4g", 0, 0.1649, 0], ["Sc", "4h", 0, 0.334, 0.5], ["U", "2c", 0, 0, 0.5], ["Se", "4i", 0.2817, 0, 0.3011], ["Se", "8j", 0.2374, 0.1715, 0.6978]], "relaxed_in": "r²SCAN+rVV10", "starting_structure": "a calculated one from the Alexandria database"}, "values": {"magnetic_order": "antiferromagnetic", "kind_of_order_is_decided_in_this_method": false, "net_moment_μB_per_formula_unit": 0.0, "site_moments_μB": {"U": [1.98, -1.98]}, "with_spin_orbit": {"sizes_of_spin_moments_μB": {"U": 1.84}}, "without_it_on_the_same_k_points": {"sizes_of_spin_moments_μB": {"U": 1.98}}, "list_of_orders": [{"order": "the ground state's order (spins opposed in 2/3 of the U–U pairs at 6.92 Å and all at 8.01 Å)", "energy_meV_per_magnetic_atom": -0.9}, {"order": "spins opposed in 2/3 of the U–U pairs at 6.92 Å and none at 8.01 Å", "energy_meV_per_magnetic_atom": -0.9}, {"order": "spins opposed in none of the U–U pairs at 6.92 Å and all at 8.01 Å", "energy_meV_per_magnetic_atom": 0.0}, {"order": "parallel spins", "energy_meV_per_magnetic_atom": 0}]}, "ground_state": {"method": "r²SCAN+rVV10", "program": "dft", "energy_above_hull_meV_per_atom": 2}, "notes_on_the_results": {"notes": ["By their coarse meshes of k-points, the list's energies can be several meV off.", "The magnetic order is undecided, since the orders that were compared may have ended in different structures or states. The values are for the one that ends lowest. Spins are opposed in 2/3 of the U–U pairs at 6.93 Å and in all at 8.00 Å. The spins form alternating (1 1 −1) layers, 5.3 Å apart. With its spins parallel, the net moment is 2.00 μB per formula unit, which counts the spin outside the spheres too.", "This is the lowest state found from seven collinear starts. The list's distances and energies, per U, are from rougher runs with fewer k-points, on the structure relaxed from parallel spins. With the two compared states relaxed and with the full k-points, this state lies 36 meV per U below parallel spins. The list leaves out the state without moments, which lies at +1108.", "The spins lie far apart for so large a coupling. So the final difference probably comes from a distortion or a state that only one of the orders reached.", "The ground state's band edges weren't searched for again with spin–orbit coupling, so its gap with that may be too wide."]}}